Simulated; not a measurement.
{"formula": "Y5Pt3", "space_group": "P6_3/mcm", "property": "optical response and colour of a metal", "method": {"name": "r²SCAN", "program": "dft", "known_error": "In our tests on 21 metals, its reflectance near 633 nm missed the measured one by 4 percentage points in the median, but by 19 to 28 in copper, TiN and AuAl₂, and in an earlier test by 38 in VN."}, "notes": ["The spectrum is that of independent particles, without local fields or spin–orbit coupling. The free electrons' damping isn't calculated, but taken as 0.1 eV. The transitions between bands are smeared by 0.1 eV, and their lifetimes, which would smooth peaks and dips, are left out.", "A reflectance is a flat surface's at normal incidence, and the colour is that of its mirror reflection in daylight. They and ε are means over polarisations. The film is free-standing and has that mean ε, and the sunlight is AM1.5G. The sphere is far smaller than the wavelength, and a value for a range is a mean over photon energy.", "The lowest plasmon is taken as the first energy at which ε₁ rises through zero with an ε₂ under 2, or under 5 if that zero is sharp. The strongest peak of energy loss can lie far higher. Over 8 eV ε₁ often grazes zero, so the plasmon can be many eV wide, and another zero could have counted. Its energy hasn't been tested against measurement.", "The remaining notes are on the crystal's structure and ground state.", "A real form can lie above another if it is made at high pressure or temperature. DFT can also misrank two forms, as r²SCAN puts rutile above anatase, and hcp Co above bcc."], "values": {"unscreened_plasma_energy_of_free_electrons_eV": 2.5, "least_unscreened_plasma_energy_over_polarisations_eV": 2.02, "polarisation_of_plasmon_and_onset": "along c", "lowest_plasmon_eV": 11.5, "interband_onset_eV": null, "reflectance_percent": {"450 nm": 50, "550 nm": 56, "633 nm": 59, "650 nm": 60}, "permittivity_at_633_nm": {"ε1": -6.0, "ε2": 19}, "interband_ε2": {"0.5 eV": 68, "0.75 eV": 55, "1 eV": 48, "1.25 eV": 29, "1.5 eV": 26, "2 eV": 18, "3 eV": 6.7, "5 eV": 8.0}, "plasmonic_quality_−ε1/ε2_at_633_nm": 0.32, "colour_CIELAB": {"L*": 80, "a*": -1, "b*": 7, "C*": 7}, "sunlight_absorbed_by_an_opaque_piece_percent": 41, "daylight_through_a_10_nm_film_percent": 28, "width_of_hyperbolic_range_eV": 0.0, "absorption_of_a_small_sphere_in_water_um2_per_um3": {"400 to 700 nm": 24, "700 to 1350 nm": 5.0}, "mean_interband_ε2_from_800_to_2500_nm": 44}, "structure": {"cell": {"a": 8.445, "c": 6.193}, "sites": [["Y", "4d", "1/3", "2/3", 0], ["Y", "6g", 0.248, 0, 0.25], ["Pt", "6g", 0.6055, 0, 0.25]], "relaxed_in": "r²SCAN", "starting_structure": "a calculated one from the Materials Project"}, "ground_state": {"method": "r²SCAN", "program": "dft", "energy_above_hull_meV_per_atom": 41, "magnetic_order": "none"}, "notes_on_the_results": {"notes": ["The free electrons' plasma energy is 2.50 eV (2.0 across c and 3.3 along c). The plasmon is given for light polarised along c, where the crystal conducts best. That polarisation's ε₁ first rises through zero at 1.15 eV, but with an ε₂ of 21 that is too damped to count as a plasmon. The lowest zero that is sharp, or has little loss, is the plasmon at 11.50 eV.", "Up to 8 eV, the mean ε₂ of the transitions between bands has a local peak of 11 at 3.9 eV. For light polarised along c, the ε₂ of the transitions between bands is already over 1 at 0.3 eV, the lowest energy that is looked at, so no onset is given. A clear window, in which it stays under 1 just above the plasmon, is looked for only where the plasmon lies under 5 eV.", "At 633 nm, depending on the polarisation, it reflects 58% across c and 62% along c, a contrast of 5 points by the unrounded values.", "Between 0.5 and 5 eV, a small sphere of it in water absorbs with its most prominent peak at 2.86 eV, where its cross-section for each volume is 39 μm² per μm³ and ε is −1.5 + 6.1i for the polarisation that absorbs most. By 5 eV that cross-section has risen further, to 66. The sphere's plasmon needs ε₁ near −3.5 and a small ε₂.", "From 3.52 eV to 4.34 eV, ε₁ is negative for one polarisation and positive for another, and that is the widest of several such stretches. But to count as hyperbolic it has to be larger in size than ε₂ in both, and no such range is 0.05 eV wide. Within that stretch it comes nearest at 3.91 eV, where ε is 2.5 + 12i across c and −2.2 + 9.8i along c.", "The remaining notes are on the crystal's structure and ground state.", "The crystal lies 41 meV per atom above another structure of this formula, one from Alexandria in space group P4/ncc."]}, "run_times": {"this_property": ["r²SCAN single point with independent-particle optics (16 atoms, 175 k-points, 187 empty bands): 35 min on 4 vCPUs (AMD EPYC)."]}}